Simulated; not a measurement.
{"formula": "La3In5O12", "space_group": "Ia-3d", "property": "Bader charges", "method": {"name": "r²SCAN, with Bader's analysis of the density", "program": "our DFT code", "known_error": "In our tests on over 100 crystals, our DFT code's and VASP's mean charges of an element differed by 0.01 e in the median, and by about 0.3 e at most, in perchlorates, where our DFT code's match a calculation with all the electrons."}, "notes": ["Sites are numbered by element in the order of the structure's list, and are given only where an element's atoms differ by 0.05 e or more.", "A Bader charge is not an oxidation state: in a salt it's usually smaller, and in an alloy it also counts how the atoms share the space.", "Our own script averages the atoms' charges, and gives any maximum of the density on a bond between two like atoms of a non-metal or metalloid to those atoms.", "The remaining notes are on the crystal's structure and ground state.", "The gap in r²SCAN is typically 20 to 30% too narrow, by our tests."], "structure": {"cell": {"a": 13.368}, "sites": [["La", "24c", 0.125, 0, 0.25], ["In", "16a", 0, 0, 0], ["In", "24d", 0.375, 0, 0.25], ["O", "96h", 0.0242, 0.0587, 0.6503]], "relaxed_in": "r²SCAN", "starting_structure": "a calculated one from the Alexandria database"}, "values": {"mean_charges_e": {"La": 2.2, "In": 1.87, "O": -1.33}, "charges_of_unlike_sites_e": {"In1": 1.97, "In2": 1.8}, "mean_basin_volumes_Å3": {"La": 18.1, "In": 13.8, "O": 14.6}}, "ground_state": {"method": "r²SCAN", "program": "our DFT code", "energy_above_hull_meV_per_atom": 46, "magnetic_order": "none"}, "run_times": {"this_property": ["Our DFT code, r²SCAN single point with Bader charges (80 atoms, 32 k-points): 78 s on 16 vCPUs (Intel Xeon)."]}}